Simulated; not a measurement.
{"formula": "Ta2PdTe5", "space_group": "Cmcm", "property": "electric field gradients and quadrupole couplings", "method": {"name": "r²SCAN+rVV10", "program": "our DFT code", "known_error": "In our tests on 74 crystals, 83 quadrupole couplings of various elements lay typically 10% from the measured ones, and within 25% four times in five, though small ones can be far off."}, "notes": ["The gradients are for atoms at rest. Vzz is the tensor's principal value of largest size. A coupling is the size of eQVzz/h, for the isotope's tabulated quadrupole moment Q (Stone, IAEA, INDC(NDS)-0833, 2021). A site's number counts its element's sites in the structure's order.", "Spin–orbit coupling is left out, which can move the gradients at and beside Ta and Te. In our tests it moved some heavy elements' by next to nothing, and Bi's in Bi₂Se₃ by over half.", "The gradient at Pd is what is left of large parts that cancel. In our repeats of gradients over 0.3 × 10²¹ V/m² that passed our other checks, our DFT code's and VASP's sizes differed by over a quarter at 3 of 36 sites of Pd and 12 of 55 of Pt."], "caution": "Some of these results are doubtful; see the notes after them.", "structure": {"cell": {"a": 3.714, "b": 14.158, "c": 16.82}, "sites": [["Pd", "4c", 0, 0.1875, 0.25], ["Ta", "8f", 0, 0.2899, 0.6146], ["Te", "4c", 0, 0.8235, 0.25], ["Te", "8f", 0, 0.067, 0.1296], ["Te", "8f", 0, 0.3423, 0.0508]], "relaxed_in": "r²SCAN+rVV10", "starting_structure": "a guess, made by putting other elements into another crystal's structure, and relaxing or resizing it with learned potentials"}, "values": {"sites": {"Pd": {"Vzz_1e21_V_per_m2": 2.4, "asymmetry": 0.57, "Vzz_axis": "along b", "isotope": "105Pd", "quadrupole_coupling_size_MHz": 38.4, "highest_NQR_line_MHz": 10.9}, "Ta": {"Vzz_1e21_V_per_m2": -8.91, "asymmetry": 0.31, "isotope": "181Ta", "quadrupole_coupling_size_MHz": 683, "highest_NQR_line_MHz": 145}, "Te1": {"Vzz_1e21_V_per_m2": 16.6, "asymmetry": 0.4}, "Te2": {"Vzz_1e21_V_per_m2": 19.2, "asymmetry": 0.81}, "Te3": {"Vzz_1e21_V_per_m2": -13.2, "asymmetry": 0.96}}}, "ground_state": {"method": "r²SCAN+rVV10", "program": "our DFT code", "energy_above_hull_meV_per_atom": 5, "magnetic_order": "none"}, "notes_on_the_results": {"notes": ["By Löwdin's projections, Pd's d orbitals hold 9.26 electrons, and dxy + dx²−y² − (dxz + dyz)/2 − dz² is 0.00, with z along the axis of Vzz. These counts move charge from anions to cations, so they compare only between sites with like neighbours, and to about 0.03 electron. A positive imbalance makes Vzz more positive, but uneven p orbitals, which aren't counted, often outweigh it.", "At Ta, Te1, Te2 and Te3, a coarser mesh of k-points may change the gradient by up to a quarter, or by 0.04 × 10²¹ V/m² where it is small.", "Where the asymmetry is near 1, Vzz's sign and axis say little.", "The remaining notes are on the crystal's structure and ground state.", "The ground state's bands, in r²SCAN+rVV10, touch or overlap only slightly, and that functional can close a real gap.", "Spin–orbit coupling takes the ground state's density of states at the Fermi level from 0.13 to 0.16 per eV per atom."]}, "run_times": {"this_property": ["Our DFT code, r²SCAN+rVV10 single point with electric field gradients, 2 runs (16 atoms): 23 s (324 k-points) and 38 s (480 k-points) on 16 vCPUs.", "Our DFT code, r²SCAN+rVV10 single point (16 atoms, 324 k-points): 38 s on 16 vCPUs (AMD EPYC).", "Together these used 26 vCPU-minutes."]}}